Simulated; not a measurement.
{"material": "amorphous Si₇₂Y₂₈ oxynitride with 54% N", "family": "silicate glasses and oxynitrides", "design": {"base": "Si", "second": "Y", "second_percent": 28, "third": null, "third_percent": 0, "fourth": null, "fourth_percent": 0, "nitrogen": 54}, "nominal_atomic_percent": {"N": 32.09, "O": 27.34, "Si": 29.21, "Y": 11.36}, "method": "One cell of this glass, which learned potentials quenched from the melt and DFT then relaxed. One cell's values scatter about the glass's. Springs kept the hot anions from pairing. So fast a quench leaves more disorder than a real glass has, and the composition may really crystallise or unmix. VASP then calculated the cells in r²SCAN+rVV10 at one k-point, without spin. A cell counts as relaxed if no force is over 0.15 eV/Å. A learned potential proposes how the ions follow a strain or a field, and directions in which it slides are pinned. That can leave one cell's modulus a fifth too high. The moduli are Voigt's averages, an upper bound. Neighbours are counted within 1.32 times the cation's usual distance to its three nearest anions, and their means are over the cations. The mean bond length averages each kind of bond's median. The formation energy is from the elements' crystals and molecules, whose runs had their own cutoff and k-meshes, with no correction. The electrons' responses are plain r²SCAN's. The spectrum is of independent electrons on a finer mesh, with the empty bands raised by HSE06's shift. Tauc's line is fitted where α is 30,000 to 200,000 per cm, and no gap is given where it ends well below the cells' lowest transitions. The index is at 633 nm, from ε∞ in a finite field, with that spectrum's dispersion.", "check_against_measurements": {"summary": "Against measurements on dense films and bulk glasses of oxides and oxynitrides, this method's mean error, and its root-mean-square error in a change, were: density 1% low and 5% (45 cases); Young's modulus 18% low and 21% (29 cases); index 1% high and 3% (34 cases); dielectric constant κ 3% low and 37% (76 cases); Tauc gap 13% low and 23% (31 cases, and 1 with no value). Over amorphous materials of all sorts, they were 1% high and 2% for 50 bond lengths, and 1% high and 13% for 53 coordination numbers. No formation energy or thermal conductivity was compared.", "properties": {"density": {"bar": "met", "least_change_taken_as_resolved": "12%"}, "Young's modulus": {"bar": "missed, with an error in a change of 21% (23% among films), against a bar of 11% and 64% for predicting no change", "least_change_taken_as_resolved": "26%"}, "refractive index": {"bar": "missed, with an error in a change of 4.1% among films, against a bar of 3.5% and 19% for predicting no change", "least_change_taken_as_resolved": "7%"}, "dielectric constant κ": {"bar": "missed, with an error in a change of 37% (45% among films), against a bar of 15% and 90% for predicting no change", "least_change_taken_as_resolved": "45%"}, "Tauc gap": {"bar": "missed, with an error in a change of 23%, against a bar of 9% and 39% for predicting no change", "least_change_taken_as_resolved": "26%"}, "mean bond length": {"bar": "missed, with an error in a change of 2.7% among films, against a bar of 2% and 22% for predicting no change", "least_change_taken_as_resolved": "4%"}, "mean coordination number": {"bar": "missed, with an error in a change of 13% (15% among films), against a bar of 10% and 69% for predicting no change", "least_change_taken_as_resolved": "17%"}}}, "atoms_in_the_cell": {"N": 31, "O": 26, "Si": 28, "Y": 11}, "density_g_per_cm3": 3.747, "youngs_modulus_gpa": 169.343, "mean_coordination": 4.846, "mean_bond_length_angstrom": 1.992, "formation_energy_ev_per_atom": -2.15, "static_dielectric_constant": 11.285, "refractive_index": 1.972, "tauc_gap_ev": 4.297, "bulk_modulus_gpa": 135.132, "shear_modulus_gpa": 65.579, "electronic_dielectric_constant": 3.774, "hse06_gap_between_levels_at_gamma_ev": 4.244, "failures": [], "structure_from_the_learned_potential": {"cubic_cell_side_angstrom": 10.511, "positions_angstrom": {"N": [[0.644, 2.597, 8.375], [5.405, 0.139, 2.113], [0.442, 10.088, 9.114], [3.215, 3.781, 8.137], [8.355, 3.412, 7.353], [9.75, 1.681, 6.037], [5.321, 2.698, 2.114], [8.83, 1.156, 8.868], [10.318, 4.994, 6.216], [4.304, 9.955, 5.717], [2.965, 1.031, 7.668], [1.468, 0.007, 5.282], [9.521, 10.501, 3.894], [3.234, 1.493, 3.661], [6.133, 7.543, 8.625], [8.422, 6.2, 7.938], [10.16, 2.564, 3.043], [2.489, 8.888, 7.45], [1.132, 0.231, 2.2], [9.082, 3.374, 0.101], [8.906, 6.538, 0.257], [7.459, 4.851, 1.946], [8.3, 9.043, 9.579], [9.391, 9.615, 6.744], [0.326, 7.387, 8.453], [6.665, 4.089, 4.38], [1.341, 3.135, 0.549], [3.013, 9.216, 3.325], [4.03, 1.425, 10.49], [10.351, 4.961, 9.038], [6.004, 1.447, 4.611]], "O": [[9.16, 0.87, 1.158], [8.164, 8.386, 4.175], [2.226, 8.663, 10.203], [5.052, 5.454, 2.676], [6.659, 10.139, 7.65], [4.529, 7.884, 1.447], [1.608, 6.832, 5.89], [5.611, 8.556, 3.702], [9.066, 5.878, 4.24], [7.043, 7.263, 6.058], [1.948, 2.935, 5.861], [10.373, 4.963, 1.898], [6.82, 1.501, 0.059], [5.434, 9.67, 9.813], [5.5, 3.526, 9.293], [1.894, 3.89, 3.312], [0.239, 7.995, 3.729], [5.456, 2.816, 6.831], [4.155, 3.658, 4.774], [2.516, 6.503, 2.549], [5.722, 5.296, 7.267], [7.011, 8.353, 1.466], [9.503, 8.714, 1.695], [3.99, 7.38, 5.308], [3.783, 5.824, 0.332], [3.373, 6.549, 7.803]], "Si": [[9.275, 4.741, 7.525], [10.231, 0.168, 5.571], [9.441, 8.889, 3.357], [2.941, 7.49, 6.556], [5.424, 1.384, 0.914], [9.462, 2.165, 7.603], [2.156, 0.133, 3.642], [6.19, 4.093, 2.685], [3.958, 6.341, 1.86], [8.838, 4.892, 1.063], [5.618, 8.976, 2.07], [0.679, 3.503, 2.124], [2.205, 2.508, 7.477], [2.804, 10.318, 6.491], [6.676, 9.085, 8.913], [0.156, 3.484, 9.82], [4.943, 4.016, 7.871], [4.118, 8.817, 4.512], [9.609, 6.508, 9.207], [1.305, 8.72, 8.756], [2.75, 2.941, 4.428], [4.951, 1.35, 3.308], [6.767, 6.531, 7.499], [8.397, 8.172, 0.577], [10.091, 0.966, 2.549], [9.383, 10.051, 8.519], [5.64, 3.006, 5.199], [8.449, 1.753, 10.461]], "Y": [[1.819, 0.816, 10.358], [6.859, 9.943, 5.5], [1.548, 8.414, 1.86], [1.542, 5.331, 7.61], [8.928, 3.499, 4.907], [9.476, 7.381, 6.158], [3.692, 3.642, 0.035], [7.051, 6.438, 3.939], [0.756, 5.847, 4.093], [5.151, 1.139, 8.509], [4.169, 7.698, 9.554]]}}, "structure_relaxed_by_dft": {"cubic_cell_side_angstrom": 10.503, "positions_angstrom": {"N": [[0.626, 2.604, 8.352], [5.407, 0.141, 2.114], [0.446, 10.081, 9.068], [3.212, 3.754, 8.14], [8.324, 3.414, 7.358], [9.693, 1.662, 6.028], [5.315, 2.693, 2.108], [8.832, 1.154, 8.869], [10.281, 5.017, 6.208], [4.295, 9.975, 5.719], [2.929, 1.018, 7.664], [1.457, 0.011, 5.283], [9.502, 10.492, 3.887], [3.234, 1.496, 3.671], [6.112, 7.55, 8.601], [8.406, 6.201, 7.942], [10.162, 2.567, 3.041], [2.5, 8.857, 7.439], [1.134, 0.226, 2.21], [9.073, 3.37, 0.103], [8.894, 6.533, 0.261], [7.447, 4.853, 1.947], [8.294, 9.031, 9.569], [9.357, 9.599, 6.73], [0.345, 7.365, 8.451], [6.659, 4.096, 4.379], [1.338, 3.123, 0.541], [3.021, 9.203, 3.337], [4.022, 1.416, 10.474], [10.329, 4.956, 9.027], [6.013, 1.456, 4.616]], "O": [[9.162, 0.866, 1.157], [8.166, 8.372, 4.166], [2.227, 8.668, 10.188], [5.038, 5.452, 2.675], [6.654, 10.145, 7.649], [4.522, 7.879, 1.459], [1.665, 6.779, 5.865], [5.622, 8.559, 3.705], [9.069, 5.877, 4.205], [7.052, 7.238, 6.04], [1.937, 2.948, 5.855], [10.37, 4.96, 1.888], [6.82, 1.503, 0.063], [5.433, 9.663, 9.825], [5.487, 3.572, 9.316], [1.904, 3.89, 3.301], [0.25, 7.995, 3.73], [5.453, 2.811, 6.844], [4.158, 3.664, 4.784], [2.5, 6.509, 2.56], [5.722, 5.285, 7.249], [7.006, 8.336, 1.469], [9.504, 8.707, 1.688], [4.048, 7.384, 5.334], [3.745, 5.828, 0.338], [3.382, 6.511, 7.825]], "Si": [[9.252, 4.74, 7.524], [10.213, 0.16, 5.563], [9.441, 8.882, 3.347], [2.975, 7.453, 6.566], [5.423, 1.374, 0.907], [9.433, 2.163, 7.593], [2.161, 0.129, 3.648], [6.18, 4.088, 2.684], [3.942, 6.341, 1.868], [8.825, 4.887, 1.063], [5.617, 8.974, 2.074], [0.686, 3.502, 2.117], [2.191, 2.503, 7.474], [2.79, 10.299, 6.486], [6.669, 9.082, 8.909], [0.148, 3.484, 9.81], [4.931, 4.021, 7.876], [4.135, 8.819, 4.526], [9.604, 6.507, 9.204], [1.311, 8.707, 8.735], [2.755, 2.946, 4.426], [4.951, 1.351, 3.315], [6.755, 6.526, 7.49], [8.392, 8.164, 0.574], [10.088, 0.967, 2.552], [9.373, 10.039, 8.499], [5.646, 3.014, 5.212], [8.446, 1.75, 10.452]], "Y": [[1.818, 0.81, 10.328], [6.927, 9.967, 5.498], [1.558, 8.418, 1.851], [1.533, 5.308, 7.591], [8.922, 3.516, 4.89], [9.438, 7.346, 6.127], [3.702, 3.641, 0.071], [7.041, 6.448, 3.91], [0.769, 5.853, 4.074], [5.109, 1.116, 8.478], [4.16, 7.69, 9.561]]}}, "run_times": ["melt and quench on the learned potential PET-MAD-S 1.6 (with VASP's single points, to correct its pressure), 6 runs (96 to 99 atoms): 6,123 to 7,367 s each on 4 vCPUs (AMD EPYC).", "r²SCAN+rVV10 relaxation in VASP, 6 runs (96 to 99 atoms): 255 to 548 s each on 16 vCPUs (AMD EPYC).", "r²SCAN response to a field in VASP, 4 runs (96 to 99 atoms): 688 to 2,614 s each on 16 vCPUs (AMD EPYC, Intel Xeon).", "r²SCAN+rVV10 force constants in VASP, 4 runs (96 to 99 atoms): 418 to 736 s each on 16 vCPUs (AMD EPYC).", "r²SCAN+rVV10 elastic constants in VASP, 6 runs (96 to 99 atoms): 535 to 1,932 s each on 16 vCPUs (AMD EPYC, Intel Xeon).", "HSE06 levels in VASP, 4 runs (96 to 99 atoms): 118 to 226 s each on 16 vCPUs (AMD EPYC, Intel Xeon).", "r²SCAN optical spectrum in VASP, 4 runs (96 to 99 atoms): 369 to 1,067 s each on 16 vCPUs (AMD EPYC, Intel Xeon)."]}